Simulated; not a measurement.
{"formula": "WMoO6", "space_group": "Amm2", "property": "point defect", "of": {"defect": "interstitial H"}, "method": {"name": "HSE06 supercell at one k-point, with the atoms held where r²SCAN left them after a search in PBEsol, and corrected for its size", "program": "VASP 6.6.1, with our DFT code for the band gap and the permittivities, and pydefect 0.10.1 for the correction", "known_error": "Hydrogen's levels were 0.09 eV from measured ones on average in eight semiconductors."}, "notes": ["Charges from +1 to −1 were calculated, in a supercell of 64 atoms whose images lie 10.7 Å apart. There, at one mean-value k-point, away from Γ, VASP relaxed nine defect structures with PBEsol, and then, with r²SCAN, the best at each charge that the defect held. A relaxation stops, often at its first step in the second functional, once it is predicted to gain under 4 meV more in the first or 8 meV in the second, and that gain is counted. One that runs out of steps may have up to 50 meV left. The size correction (after Kumagai and Oba) uses a static permittivity of 9 to 176 by axis.", "Only its likeliest places were calculated, so a lower one may have been missed. Only the nearest neighbours are listed, so longer bonds may be left out.", "In such a compound of Mo and W, HSE06's gap may be too wide as well as too narrow, and the levels' depths err with it.", "The remaining notes are on the crystal's structure and ground state.", "The gap in r²SCAN is typically 20 to 30% too narrow, by our tests."], "caution": "Some of these results are doubtful; see the notes after them.", "values": {"host_band_gap_eV": 2.73, "stable_charges": [1, 0], "transition_levels": [{"charges": "+1/0", "above_valence_band_eV": null, "below_conduction_band_eV": null}]}, "structure": {"cell": {"a": 7.364, "b": 5.512, "c": 5.559}, "sites": [["W", "2a", 0, 0, 0], ["Mo", "2b", 0.5, 0, 0.1482], ["O", "4c", 0.2509, 0, 0.0693], ["O", "4d", 0, 0.2455, 0.7965], ["O", "4e", 0.5, 0.2443, 0.3425]], "relaxed_in": "r²SCAN", "starting_structure": "a calculated one from the Materials Project"}, "ground_state": {"method": "r²SCAN", "program": "our DFT code", "energy_above_hull_meV_per_atom": 7, "magnetic_order": "none"}, "notes_on_the_results": {"notes": ["VASP then ran HSE06 on two of the defect's structures and on the perfect cell, with the atoms held. Those are the states that were stable in r²SCAN or might become so, and the hybrid hasn't tested any other charge. The valence-band top is the perfect cell's highest level, moved by r²SCAN's step from its k-point to the true top, and the gap of 2.7 eV is HSE06's by our DFT code. These values leave out spin–orbit coupling, which narrows the ground state's gap by 0.07 eV.", "A carrier is widely spread in the hybrid. In so small a cell its exchange with itself and the size correction then make its level too deep, so that isn't settled.", "As the Fermi level rises through the gap, the defect's charge goes from +1 to 0. (+1/0) isn't settled, and came out 2.66 eV above the valence-band top and 0.07 eV below the conduction-band bottom. No negative state was found to be stable in the gap.", "Counting from the valence-band top, the study from r²SCAN's energies, in the same gap, has (+1/0) shallow, under 0.01 eV from the conduction-band bottom by a hydrogen-like model.", "At a charge of +1, it has 1 O at 0.98 Å. At a charge of 0, with one unpaired electron and 72% of the atoms' spin on three W and four Mo, it has 1 O at 0.99 Å.", "At a charge of 0 a carrier has a wide orbital, which in so small a cell gains up to 0.14 eV too much by exchange with itself, so it may be bound that much less.", "Another form of this crystal is 4 meV per atom lower, so this one may be unstable to a distortion that this supercell can't hold."]}, "run_times": {"this_property": ["Our DFT code, r²SCAN single point (8 atoms, 72 k-points): 5 s on 4 vCPUs (AMD EPYC).", "Our DFT code, HSE06 single point with band energies (8 atoms, 72 k-points, bands at 2 k-points): 24 s on 16 vCPUs (AMD EPYC).", "Our DFT code, r²SCAN single point with band energies (8 atoms, 200 k-points, bands at 4 k-points): 11 s on 4 vCPUs (AMD EPYC).", "Our DFT code, r²SCAN DFPT Γ-point phonons, permittivity and Born charges with their ground state (8 atoms, 128 k-points, further k-points of its own for the field's response): 18 s on 16 vCPUs (AMD EPYC).", "Our DFT code, r²SCAN DFPT Γ-point phonons with their ground state (8 atoms, 512 k-points): 22 s on 16 vCPUs (AMD EPYC).", "pydefect, finite-size charge corrections, 12 runs: 3 to 4 s each on 4 vCPUs (AMD EPYC), summing to 39 s.", "Its runs, timed or not, include those on the perfect crystal, and the semilocal search for the defect's structures."]}}